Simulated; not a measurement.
{"formula": "Sr3N2", "space_group": "Ia-3", "property": "band gap under pressure", "method": {"name": "r²SCAN, from cells of slightly less and more volume with the shape and atoms relaxed, at 0 K", "program": "dft", "known_error": "In our tests of r²SCAN on nine mostly stiff crystals without moments, the gap's dE/d ln V was on average 1.0 eV from the measured one and its dE/dP 7 meV per GPa, though a soft crystal's error per GPa can be many times that."}, "values": {"gap_slope_with_pressure_meV_per_GPa": 20.4, "gap_slope_with_log_volume_eV": -1.12, "least_direct_gap_slope_with_log_volume_eV": -1.12, "hydrostatic_bulk_modulus_GPa": 54.9}, "structure": {"cell": {"a": 12.257}, "sites": [["Sr", "48e", 0.095, 0.1395, 0.6331], ["N", "8a", 0, 0, 0], ["N", "24d", 0.2933, 0, 0.25]], "relaxed_in": "r²SCAN", "starting_structure": "a calculated one from the Materials Project"}, "ground_state": {"method": "r²SCAN", "program": "dft", "energy_above_hull_meV_per_atom": 20, "band_gap_eV": 0.71, "magnetic_order": "none"}, "notes_on_the_results": {"notes": ["With 2% less and more volume (steps of 0.02 in ln V), and the shape and atoms relaxed, the pressure changes by +1.14 and −1.05 GPa, which is a bulk modulus of 54.9 GPa.", "The r²SCAN gap changes by +22 meV when squeezed and by −23 meV when stretched, so dE/d ln V is −1.12 eV and dE/dP is 20.4 meV per GPa.", "The gap stays direct, so the least direct gap has nearly the same slope.", "The remaining notes are on the crystal's structure and ground state.", "At its size, the gap in r²SCAN is typically 20 to 40% too narrow, by our tests, and can be under half the real one."]}, "run_times": {"this_property": ["r²SCAN relaxation in a fixed cell, 3 runs (40 atoms, 4×4×4 k-mesh): from 27 s (2 steps) to 32 s (3 steps) on 16 vCPUs (Intel Xeon), summing to 89 s.", "r²SCAN single point with band energies, 3 runs (40 atoms, 3×3×3 k-mesh, bands at 18 k-points): 11 to 17 s each on 16 vCPUs, summing to 44 s.", "Together these used 35 vCPU-minutes."]}}